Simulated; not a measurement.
{"formula": "(C8H14N2)Br2", "space_group": "P-1", "property": "electric field gradients and quadrupole couplings", "method": {"name": "r²SCAN+rVV10", "program": "dft", "known_error": "In our tests on 74 crystals, 83 quadrupole couplings of various elements lay typically 10% from the measured ones, and within 25% four times in five, though small ones can be far off."}, "notes": ["The gradients are for atoms at rest. Vzz is the tensor's principal value of largest size. A coupling is the size of eQVzz/h, for the isotope's tabulated quadrupole moment Q (Stone, IAEA, INDC(NDS)-0833, 2021). A site's number counts its element's sites in the structure's order.", "Our tests had no ²H, and no ¹⁴N in a molecule. Where water or a CH₃, NH₃ or NH₄ group turns, a measured coupling is an average, and can be far smaller.", "The remaining notes are on the crystal's structure and ground state.", "In a crystal of molecules, the gap in r²SCAN+rVV10 was typically 35 to 45% narrower than by G₀W₀ in our tests."], "structure": {"cell": {"a": 4.304, "b": 5.945, "c": 10.347, "alpha": 101.61, "beta": 100.13, "gamma": 96.54}, "sites": [["C", "2i", 0.039, 0.2371, 0.0553], ["C", "2i", 0.1193, 0.9189, 0.8848], ["C", "2i", 0.1573, 0.1566, 0.9409], ["C", "2i", 0.2499, 0.8344, 0.7617], ["H", "2i", 0.0863, 0.0274, 0.3635], ["H", "2i", 0.0733, 0.4218, 0.1003], ["H", "2i", 0.1195, 0.791, 0.5518], ["H", "2i", 0.1688, 0.3175, 0.3798], ["H", "2i", 0.2824, 0.278, 0.8946], ["H", "2i", 0.3117, 0.6603, 0.7563], ["H", "2i", 0.4585, 0.9547, 0.7593], ["N", "2i", -0.0121, 0.1788, 0.3651], ["Br", "2i", 0.3658, 0.7027, 0.3707]], "relaxed_in": "r²SCAN+rVV10", "starting_structure": "a measured one from the Crystallography Open Database"}, "values": {"sites": {"C1": {"Vzz_1e21_V_per_m2": 3.06, "asymmetry": 0.07}, "C2": {"Vzz_1e21_V_per_m2": 2.44, "asymmetry": 0.58}, "C3": {"Vzz_1e21_V_per_m2": 2.99, "asymmetry": 0.15}, "C4": {"Vzz_1e21_V_per_m2": 3.95, "asymmetry": 0.33}, "H1": {"Vzz_1e21_V_per_m2": 2.73, "asymmetry": 0.03, "isotope": "2H", "quadrupole_coupling_size_MHz": 0.188, "highest_NQR_line_MHz": 0.143}, "H2": {"Vzz_1e21_V_per_m2": 2.8, "asymmetry": 0.07, "isotope": "2H", "quadrupole_coupling_size_MHz": 0.193, "highest_NQR_line_MHz": 0.148}, "H3": {"Vzz_1e21_V_per_m2": 2.59, "asymmetry": 0.03, "isotope": "2H", "quadrupole_coupling_size_MHz": 0.179, "highest_NQR_line_MHz": 0.135}, "H4": {"Vzz_1e21_V_per_m2": 2.77, "asymmetry": 0.01, "isotope": "2H", "quadrupole_coupling_size_MHz": 0.192, "highest_NQR_line_MHz": 0.144}, "H5": {"Vzz_1e21_V_per_m2": 2.82, "asymmetry": 0.07, "isotope": "2H", "quadrupole_coupling_size_MHz": 0.195, "highest_NQR_line_MHz": 0.149}, "H6": {"Vzz_1e21_V_per_m2": 2.62, "asymmetry": 0.06, "isotope": "2H", "quadrupole_coupling_size_MHz": 0.181, "highest_NQR_line_MHz": 0.139}, "H7": {"Vzz_1e21_V_per_m2": 2.64, "asymmetry": 0.05, "isotope": "2H", "quadrupole_coupling_size_MHz": 0.183, "highest_NQR_line_MHz": 0.139}, "N": {"Vzz_1e21_V_per_m2": 1.94, "asymmetry": 0.18, "isotope": "14N", "quadrupole_coupling_size_MHz": 0.958, "highest_NQR_line_MHz": 0.762}, "Br": {"Vzz_1e21_V_per_m2": -5.61, "asymmetry": 0.27, "Vzz_axis": "at 82° to the line to its nearest atom, an H", "isotope": "79Br", "quadrupole_coupling_size_MHz": 41.9, "highest_NQR_line_MHz": 21.2}}}, "ground_state": {"method": "r²SCAN+rVV10", "program": "dft", "energy_above_hull_meV_per_atom": 109, "magnetic_order": "none"}, "notes_on_the_results": {"notes": ["By Löwdin's projections, Br's p orbital along the axis of Vzz holds 1.94 electrons, and the two across it 1.87 each on average. These counts move charge from anions to cations, so they compare only between sites with like neighbours, and to about 0.03 electron. In our tests an imbalance of under 0.2 electron followed the gradient poorly.", "The remaining notes are on the crystal's structure and ground state.", "Its volume ends 5% smaller than in the measured structure from which it began. The calculation leaves out thermal and zero-point expansion."]}, "run_times": {"this_property": ["r²SCAN+rVV10 single point with electric field gradients (26 atoms, 162 k-points): 7 s on 16 vCPUs (AMD EPYC).", "r²SCAN+rVV10 single point (26 atoms, 162 k-points): 14 s on 16 vCPUs (Intel Xeon).", "Together these used 5.6 vCPU-minutes."]}}